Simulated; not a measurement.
{"formula": "Cu2CdSiSe3S", "space_group": "Cm", "property": "phonon spectrum", "method": {"name": "harmonic phonons by finite displacements in r²SCAN", "program": "The DFT code for the forces and phonopy 4.13 for the dynamical matrices, with our own scripts for the force constants, their interpolation and the sums", "known_error": "In our tests of r²SCAN on insulators without moments, the highest optical frequency at Γ, without any longitudinal shift, was typically 1.3% from the measured one (91 crystals) and the entropy at 298 K 1.2% (62), with nine in ten within about 6 and 4%, but one soft polar mode was 30% too low. Those tests had phonopy's usual interpolation, and not this one, which hasn't been tested against measurement. It's least sure for the softest sound waves, which it can make too stiff or too soft, and so for the displacements, above all in layers, chains or molecules."}, "notes": ["The force constants are from frozen waves at 6 distinct wavevectors, on a superlattice that is at least 11 Å across.", "The LO–TO splitting is from Born charges and ε∞ found by perturbation theory with r²SCAN.", "The optical frequencies at Γ are without the shift of the longitudinal modes.", "The sums over the modes are given whether or not the crystal survives to each temperature, and leave out anharmonicity and thermal expansion.", "An instability between the calculated wavevectors could be missed, as could a weak one to a uniform strain.", "The Debye temperature is that of a Debye spectrum with the same mean frequency, and can lie far from the usual one, which rests on the sound waves.", "Wavevectors q are in the reciprocal axes of the conventional cell. After ≡ comes the shortest equivalent one.", "The remaining notes are on the crystal's structure and ground state.", "r²SCAN puts Cu's and Ag's filled d levels too high, so such a compound's gap is typically 0.6 to 1.1 eV too narrow, and can close."], "values": {"has_imaginary_modes": false, "highest_frequency_cm-1": 481, "optical_frequencies_at_gamma_cm-1": [50, 50, 69, 78, 102, 105, 137, 150, 158, 177, 181, 186, 190, 192, 202, 263, 269, 284, 383, 398, 461], "highest_longitudinal_frequency_at_gamma_cm-1": 481, "frequencies_at_zone_boundary_cm-1": {"q = (1, 0, 0) ≡ (0, 1, 0)": [44, 47, 50, 52, 57, 67, 88, 89, 131, 144, 145, 165, 175, 176, 181, 189, 195, 198, 260, 273, 282, 391, 414, 475], "q = (1/2, 1/2, 1/2)": [44, 50, 62, 65, 68, 84, 89, 95, 121, 137, 144, 157, 167, 175, 181, 190, 194, 205, 257, 271, 287, 396, 398, 471], "q = (1/2, 1/2, 0)": [46, 50, 62, 65, 67, 84, 92, 97, 115, 136, 144, 160, 166, 173, 183, 189, 192, 208, 259, 271, 285, 394, 410, 462], "q = (1, 0, 1/2)": [46, 48, 50, 53, 56, 69, 83, 88, 132, 144, 146, 162, 174, 177, 181, 188, 191, 198, 261, 270, 287, 404, 404, 472], "q = (0, 0, 1/2)": [47, 48, 54, 55, 62, 64, 92, 96, 112, 132, 159, 164, 175, 179, 183, 187, 191, 200, 254, 273, 284, 394, 410, 475]}, "dispersion_cm-1": {"(ζ, 0, 0)": {"ζ = 0": [0, 0, 0, 50, 51, 69, 78, 102, 105, 141, 150, 164, 177, 182, 186, 191, 192, 202, 263, 273, 284, 383, 417, 461], "ζ = 1/4*": [26, 27, 50, 54, 58, 68, 81, 99, 103, 142, 151, 161, 178, 179, 182, 190, 193, 203, 262, 273, 285, 388, 415, 461], "ζ = 1/2*": [41, 43, 52, 61, 63, 78, 92, 92, 112, 144, 149, 156, 175, 177, 182, 189, 192, 202, 259, 274, 284, 394, 412, 464], "ζ = 3/4*": [45, 48, 49, 58, 61, 73, 88, 89, 127, 145, 145, 161, 175, 175, 183, 189, 192, 200, 258, 274, 283, 393, 412, 471], "ζ = 1": [44, 47, 50, 52, 57, 67, 88, 89, 131, 144, 145, 165, 175, 176, 181, 189, 195, 198, 260, 273, 282, 391, 414, 475]}, "(0, ζ, 0)": {"ζ = 0": [0, 0, 0, 50, 51, 69, 78, 102, 105, 137, 158, 158, 177, 181, 190, 190, 194, 202, 263, 269, 286, 398, 400, 461], "ζ = 1/4*": [20, 28, 46, 50, 55, 70, 81, 99, 103, 139, 153, 159, 175, 181, 184, 190, 194, 207, 262, 268, 286, 398, 400, 461], "ζ = 1/2*": [36, 47, 51, 56, 68, 84, 84, 91, 104, 143, 145, 163, 171, 177, 183, 189, 194, 209, 260, 269, 285, 397, 403, 465], "ζ = 3/4*": [44, 49, 52, 55, 63, 71, 84, 93, 120, 143, 146, 167, 172, 174, 182, 188, 195, 204, 260, 271, 283, 393, 410, 471], "ζ = 1": [44, 47, 50, 52, 57, 67, 88, 89, 131, 144, 145, 165, 175, 176, 181, 189, 195, 198, 260, 273, 282, 391, 414, 475]}, "(0, 0, ζ)": {"ζ = 0": [0, 0, 0, 50, 50, 69, 78, 102, 105, 142, 150, 159, 177, 181, 186, 191, 192, 203, 263, 270, 284, 383, 404, 472], "ζ = 1/8*": [19, 19, 31, 50, 51, 68, 78, 101, 104, 142, 152, 160, 178, 181, 185, 191, 192, 202, 261, 271, 284, 385, 405, 473], "ζ = 1/4*": [35, 35, 51, 51, 56, 65, 82, 98, 103, 141, 155, 163, 178, 179, 184, 189, 191, 201, 258, 272, 284, 389, 407, 473], "ζ = 3/8*": [44, 45, 53, 54, 62, 63, 94, 94, 104, 137, 158, 164, 175, 179, 183, 188, 191, 200, 255, 272, 284, 393, 409, 475], "ζ = 1/2": [47, 48, 54, 55, 62, 64, 92, 96, 112, 132, 159, 164, 175, 179, 183, 187, 191, 200, 254, 273, 284, 394, 410, 475]}}, "density_of_states": {"bin_width_cm-1": 25, "percent_of_modes": [0, 7, 15, 11, 3, 8, 10, 17, 4, 0, 8, 4, 0, 0, 0, 4, 4, 0, 4, 0]}, "mean_frequency_cm-1": 179, "mean_frequency_by_element_cm-1": {"Cu": 113, "Cd": 95, "Si": 355, "Se": 160, "S": 272}, "debye_temperature_of_the_mean_frequency_K": 343, "widest_gap_cm-1": 96, "branch_groups": [{"branches": 18, "range_cm-1": [0, 209], "kinetic_energy_percent": {"Se": 46, "Cu": 32, "Cd": 16}}, {"branches": 2, "range_cm-1": [254, 274], "kinetic_energy_percent": {"S": 63, "Se": 21}}, {"branches": 1, "range_cm-1": [282, 287], "kinetic_energy_percent": {"S": 83, "Cu": 12}}, {"branches": 2, "range_cm-1": [383, 417], "kinetic_energy_percent": {"Si": 82, "Se": 15}}, {"branches": 1, "range_cm-1": [461, 481], "kinetic_energy_percent": {"Si": 61, "S": 37}}], "zero_point_energy_meV_per_atom": 33.2, "vibrational_free_energy_meV_per_atom": {"50 K": 32, "100 K": 27, "200 K": 6, "298 K": -25, "600 K": -164, "1000 K": -407}, "vibrational_entropy_J_per_K_mol_atoms": {"50 K": 5.2, "100 K": 13.5, "200 K": 26.3, "298 K": 35.2, "600 K": 51.8, "1000 K": 64.4}, "isochoric_heat_capacity_J_per_K_mol_atoms": {"50 K": 8.4, "100 K": 15.5, "200 K": 21.2, "298 K": 23.0, "600 K": 24.4, "1000 K": 24.8}, "isochoric_specific_heat_at_298_K_J_per_g_K": 0.343, "mean_on_site_force_constant_N_per_m": {"Cu": 60, "Cd": 84, "Si": 233, "Se": 145, "S": 159}, "rms_displacement_along_one_axis_at_298_K_Å": {"Cu": 0.134, "Cd": 0.128, "Si": 0.089, "Se": 0.1, "S": 0.1}, "rms_displacement_along_one_axis_at_0_K_Å": {"Cu": 0.055, "Cd": 0.046, "Si": 0.048, "Se": 0.043, "S": 0.051}, "rms_displacement_by_axis_at_298_K_Å": {"Cu": {"a": 0.135, "b": 0.13, "c": 0.135}, "Cd": {"a": 0.123, "b": 0.121, "c": 0.134}, "Si": {"a": 0.09, "b": 0.09, "c": 0.088}, "Se": {"a": 0.103, "b": 0.098, "c": 0.104}, "S": {"a": 0.095, "b": 0.104, "c": 0.089}}}, "structure": {"cell": {"a": 7.996, "b": 8.022, "c": 6.658, "beta": 126.3}, "sites": [["Cu", "4b", 0, 0.2357, 0], ["Cd", "2a", 0.4883, 0, 0.4791], ["Si", "2a", 0.9994, 0, 0.4806], ["Se", "2a", 0.6423, 0, 0.2172], ["Se", "4b", 0.1274, 0.2235, 0.7484], ["S", "2a", 0.0897, 0, 0.2321]], "relaxed_in": "r²SCAN", "starting_structure": "a calculated one from the Open Quantum Materials Database"}, "ground_state": {"method": "r²SCAN", "program": "dft", "energy_above_hull_meV_per_atom": 7, "magnetic_order": "none"}, "notes_on_the_results": {"notes": ["For the interpolation, each force constant, apart from the dipoles' part, which is summed by Ewald's method, is shared among its pair's periodic images, with weights that fall as the seventh power of their distance, and the shares are then adjusted to meet Born and Huang's conditions of rotational invariance and zero stress. That leaves the modes at the superlattice's own wavevectors as they were calculated.", "The zone's boundary is listed only where a wave doubles the cell. The softest mode there has 57% of its kinetic energy on Cu and 36% on Se. Cu moves furthest.", "The dispersion's lines are in the reciprocal axes of the conventional cell, and run from Γ up to the wave that doubles the primitive cell. A point with * is interpolated, which is least sure for the lowest branches, and can make a real mode imaginary, or an imaginary one real. At ζ = 0 the longitudinal modes have their shift for that direction."]}, "run_times": {"this_property": ["r²SCAN single point (8 atoms, 288 k-points): 54 s on 4 vCPUs (AMD EPYC).", "r²SCAN single point, 120 runs: from 14 s (8 atoms, 288 k-points) to 55 s (16 atoms, 144 k-points) on 16 vCPUs (AMD EPYC), summing to 65 min.", "r²SCAN DFPT permittivity and Born charges with their ground state (8 atoms, 128 k-points, 432-point k-mesh for the density and further k-points of its own for the field's response): 93 s on 16 vCPUs (AMD EPYC).", "phonopy, phonon spectrum and thermal properties from given force constants (8 atoms): 2 s on 4 vCPUs (Intel Xeon).", "phonopy, phonon spectrum and thermal properties from given force constants (8 atoms): 9 s on 1 vCPU (Intel Xeon).", "phonopy, phonon density of states from given force constants (8 atoms): 3 s on 1 vCPU (Intel Xeon).", "phonopy, phonon dispersion from given force constants (8 atoms): 1 s on 1 vCPU (Intel Xeon).", "Together these used 18 vCPU-hours."]}}